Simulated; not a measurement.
{"formula": "InP", "space_group": "P6_3mc", "property": "Seebeck coefficient against doping and temperature", "of": {"carriers": "electrons"}, "method": {"name": "Boltzmann equation at a constant relaxation time, on HSE06's bands with spin–orbit coupling, as our own script fitted them to its levels and r²SCAN's", "program": "The DFT code and BoltzTraP2 26.3.1"}, "notes": ["BoltzTraP2 interpolated the bands from 87 k-points that symmetry leaves distinct, and misses further points near the edges by about 2 meV.", "Each mass is that of one parabolic band with as many electrons and the same conductivity or Seebeck coefficient.", "The values without an axis are for grains of all orientations side by side.", "While one sign of carrier conducts, the coefficient depends on how the relaxation time changes with energy, and not on its length. The second set of values has scattering in proportion to the density of states, which in doped crystals missed measurements by more, nearly always falling short, and sometimes had the wrong sign.", "Doping only moves the Fermi level in the static crystal's bands, which is crude at 10²¹ per cm³. Phonon drag and polarons are left out, and whether the crystal can be so doped or so heated isn't calculated.", "The remaining notes are on the crystal's structure and ground state.", "The gap in r²SCAN+rVV10 is typically 20 to 30% too narrow, by our tests."], "caution": "Some of these results are doubtful; see the notes after them.", "structure": {"cell": {"a": 4.155, "c": 6.82}, "sites": [["In", "2b", "1/3", "2/3", 0], ["P", "2b", "1/3", "2/3", 0.3745]], "relaxed_in": "r²SCAN+rVV10", "starting_structure": "a calculated one from the Open Quantum Materials Database"}, "values": {"net_doping_per_cm3": [1e+18, 1e+19, 1e+20, 1e+21], "seebeck_coefficient_microvolt_per_K": {"300 K": [-198, -66, null, null], "600 K": [-289, -122, null, null], "900 K": [-349, -172, -102, null]}, "seebeck_coefficient_with_scattering_by_density_of_states_microvolt_per_K": {"300 K": [-149, -37, null, null], "600 K": [-231, -74, null, null], "900 K": [-283, -106, 21, null]}, "seebeck_coefficient_by_axis_microvolt_per_K": {"a": {"300 K": [-198, -64, null, null], "600 K": [-287, -120, null, null], "900 K": [-349, -173, -113, null]}, "c": {"300 K": [-199, -69, null, null], "600 K": [-292, -125, null, null], "900 K": [-350, -170, -80, null]}}, "conductivity_over_relaxation_time_1e18_per_ohm_m_s": {"300 K": [0.28, 2.4, null, null], "600 K": [0.26, 2.4, null, null], "900 K": [0.24, 2.2, 14, null]}, "conductivity_over_relaxation_time_by_axis_1e18_per_ohm_m_s": {"a": {"300 K": [0.26, 2.3, null, null], "600 K": [0.24, 2.2, null, null], "900 K": [0.22, 2.0, 14, null]}, "c": {"300 K": [0.31, 2.8, null, null], "600 K": [0.29, 2.7, null, null], "900 K": [0.27, 2.5, 14, null]}}, "undoped_seebeck_coefficient_microvolt_per_K": {"900 K": -614}, "undoped_seebeck_coefficient_with_scattering_by_density_of_states_microvolt_per_K": {"900 K": -812}, "undoped_seebeck_coefficient_by_axis_microvolt_per_K": {"a": {"900 K": -581}, "c": {"900 K": -669}}, "undoped_conductivity_over_relaxation_time_1e18_per_ohm_m_s": {"900 K": 0.0005}, "undoped_conductivity_over_relaxation_time_by_axis_1e18_per_ohm_m_s": {"a": {"900 K": 0.00048}, "c": {"900 K": 0.00056}}, "undoped_carriers_of_each_sign_per_cm3": {"900 K": 1800000000000000.0}, "fermi_level_above_the_conduction_band_bottom_eV": {"300 K": [0.02, 0.16, null, null], "600 K": [-0.03, 0.14, null, null], "900 K": [-0.11, 0.11, 0.48, null]}, "conductivity_mass_in_electron_masses": {"300 K": [0.1, 0.12, null, null], "600 K": [0.11, 0.12, null, null], "900 K": [0.12, 0.13, 0.2, null]}, "seebeck_mass_in_electron_masses": {"300 K": [0.095, 0.1, null, null], "600 K": [0.1, 0.11, null, null], "900 K": [0.11, 0.12, 0.26, null]}, "highest_power_factor_over_relaxation_time_1e10_W_per_m_K2_s": {"300 K": 1.2, "600 K": 5.3, "900 K": 17}, "doping_at_that_power_factor_per_cm3": {"300 K": 8e+19, "600 K": 9e+19, "900 K": 1e+20}, "seebeck_coefficient_at_that_power_factor_microvolt_per_K": {"300 K": -31, "600 K": -62, "900 K": -103}, "with_a_coefficient_of_at_least_100_microvolt_per_K": {"highest_power_factor_over_relaxation_time_1e10_W_per_m_K2_s": {"300 K": 1.2, "600 K": 3.5}, "doping_at_that_power_factor_per_cm3": {"300 K": 3e+18, "600 K": 9e+18}, "seebeck_coefficient_at_that_power_factor_microvolt_per_K": {"300 K": -127, "600 K": -131}}, "gap_of_these_bands_eV": 1.46}, "ground_state": {"method": "r²SCAN+rVV10", "program": "dft", "energy_above_hull_meV_per_atom": 0, "magnetic_order": "none"}, "notes_on_the_results": {"notes": ["The bands are r²SCAN's, corrected by a fit to HSE06's own levels at 58 k-points. Near the edges the fit misses a point that is left out of it by about 4 meV, on average.", "The bands have a gap of 1.46 eV, against a gap of 1.14 eV in r²SCAN with spin–orbit coupling.", "Within 0.3 eV of their bottom, the conduction bands have minima at Γ (one valley).", "The undoped values hang on the gap, and the coefficient above all on the assumption that electrons and holes have the same relaxation time. At 900 K they hold only for a perfect crystal, since a real one's defects can outnumber so few carriers. At 900 K the coefficient can be tens of μV/K off, since the sums count no state over 18 kT from the Fermi level. At 300 and 600 K the gap is too wide for the sums to give them.", "A null Seebeck coefficient at one doping is where the Fermi level would lie over 0.5 eV beyond the gap, which wasn't calculated.", "The highest power factor is sought among the dopings of 10¹⁷ to 10²¹ per cm³ that give the coefficient the carriers' own sign, and leave the Fermi level within 0.5 eV of the gap. At 300, 600 and 900 K it is still rising at one of those limits. At 300 and 600 K its coefficient is under 100 μV/K in size, so the carriers' own conduction of heat would leave a poor thermoelectric."], "on_the_method": {"known_error": "In our only tests with gaps over 1 eV in r²SCAN, on three oxides and TiCoSb, whose gaps reach 2.2 eV, it fell short of all 14 measured coefficients, typically by a third."}}, "run_times": {"this_property": ["r²SCAN single point, 2 runs (4 atoms): 5 s (144 k-points) and 6 s (486 k-points) on 4 vCPUs (AMD EPYC).", "r²SCAN single point with band energies, 2 runs (4 atoms, 144 k-points): 8 s (bands at 64 k-points) and 9 s (bands at 3 k-points) on 4 vCPUs.", "r²SCAN+SOC single point with band energies, 5 runs (4 atoms, 144 k-points): from 23 s (bands at 13 k-points) to 42 s (bands at 40 k-points) on 4 vCPUs (Intel Xeon), summing to 2.6 min.", "Gaussian-process model of a hybrid's correction to the bands, 3 runs: 1 to 2 s each on 4 vCPUs (AMD EPYC), summing to 5 s.", "HSE06+SOC single point with band energies, 2 runs (4 atoms, 75 k-points, light settings): 40 s (bands at 20 k-points) and 48 s (bands at 28 k-points) on 16 vCPUs (AMD EPYC).", "BoltzTraP2, band interpolation and Boltzmann transport (4 atoms, 14 bands, 87 irreducible k-points): 26 s on 4 vCPUs (AMD EPYC).", "BoltzTraP2, band interpolation and search for valleys (4 atoms, 14 bands, 87 irreducible k-points): 14 s on 4 vCPUs (AMD EPYC).", "Together these used 39 vCPU-minutes."]}}